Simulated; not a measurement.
{"material": "amorphous SiO₂/largely crystalline HfO₂ with an oxide layer of 50% Lu and 50% Tl", "family": "dipole layers between amorphous silica and largely crystalline hafnia", "design": {"dopant": "Tl", "codopant": "Lu", "share": 50}, "added_cations_1e14_per_cm2": {"Lu": 3.63, "Tl": 3.63}, "method": "Learned potentials made this structure. NEP89 quenched the two films, and PET-MAD relaxed them, and then, with every mass set to 25 u, melted the middle of the stack at 5000 K, held it at 3200 K for 4.5 ps, cooled it to 1400 K in 9 ps and then to 100 K, and relaxed it. r²SCAN at 500 eV (PAW, Γ point, dipole correction) then relaxed it for up to 12 steps, towards 0.12 eV/Å. Atoms tagged 0 stayed where the potentials put them, and those tagged 2 moved as one body. The undoped stacks' and crystalline oxides' values were calculated beforehand in the DFT code, with the same PAW files. A threshold shift is the vacuum step of a blank, which is the same stack with a layer of HfO₂, less this stack's.", "check_against_measurements": "This method missed its check: for six elements, differences between mean shifts were 0.32 V off, where 0.25 was allowed and predicting no change gives 0.44. That supports a large change's direction, and not its size. The other quantities are unchecked. No measured shift was compared for Lu. No measured shift was compared for Tl.", "limits": "There is no silicon channel, gate metal or fixed charge, and the layer was put at the interface by hand. The potentials have no explicit long-range electrostatics. PET-MAD's energies favour large dipoles more than r²SCAN's do, so it probably exaggerates differences between layers. The slab's free faces can set its gap. The melt's height is fixed by an assumed volume for each oxide, which the added thickness mostly repeats.", "note": "This is one small glass. Its step scatters from glass to glass by 0.6 to 1.2 V, depending on the layer, so only the mean of many is a prediction. A state's shares are as the DFT code divides it among the atoms, and another division would give other shares.", "zero_of_the_shifts": "The blank only adds HfO₂ to HfO₂, which should shift nothing, yet its vacuum step lies 0.26 ± 0.05 V from that of the stack with no layer, for an unknown cause. So the zero of these shifts is unsure by about that much, and those from the blank were mostly more negative than the measured ones.", "threshold_shift_of_all_cells_V": {"mean": -0.734, "standard_error": 0.084, "cells": 125, "mean_from_the_stack_with_no_layer": -0.454}, "r2SCAN": {"vacuum_step_hafnia_less_silica_eV": -1.812, "slab_gap_eV": 3.704, "highest_filled_state_shares": {"O": 0.65, "Si": 0.01, "Hf": 0.03, "Lu": 0.03, "Tl": 0.28}, "lowest_empty_state_shares": {"O": 0.37, "Si": 0.01, "Hf": 0.11, "Lu": 0.01, "Tl": 0.49}, "threshold_shift_V": -0.012, "largest_force_left_eV_per_angstrom": 0.076, "dopants": {"Lu": {"effective_coordination_number": 4.94, "oxygen_bond_angstrom": 2.182, "share_of_its_oxygens_on_Si": 0.5, "share_of_its_oxygens_on_Hf": 0.5}, "Tl": {"effective_coordination_number": 3.49, "oxygen_bond_angstrom": 2.651, "share_of_its_oxygens_on_Si": 0.46, "share_of_its_oxygens_on_Hf": 0.54}}, "Si_O_Si_bridges": 43, "oxygens_on_one_Si": 10, "O_O_bonds": 0}, "structure_from_the_learned_potentials": {"cell_angstrom": [10.5, 10.5, 29.0], "elements": "O Si O O O O O O Si Si O O O Si O O O Si O O Si O O O Si Si O Si Si Si Si O O O O O O Si Si O Si O Si O O O O O Si Si O O O Si O O O Si O O Si O Si O O Si Si O O O O O Hf O O O Hf O O O O O O O O O Hf O Hf O O O O O O O Hf O O O O O Hf O Hf O O O Hf O Hf Hf Hf O O O Hf O Hf Hf O O O Hf Hf O Hf O Hf O O Hf O O O Hf O Hf Hf Hf O Hf O O Lu O O O Lu Lu Lu Tl O Tl O Tl O O O Tl", "tags": "1100001100011111010100011011000110001000100101011100010010010101011010002121112222112222121221221112211112122222121211112112212221221111121221111111111111111111", "positions_angstrom": [[1.999, 4.047, 10.872], [0.745, 1.176, 9.276], [7.84, 9.416, 5.661], [8.157, 5.403, 7.451], [1.144, 0.239, 5.908], [3.814, 4.537, 5.648], [6.458, 8.981, 10.579], [6.548, 0.911, 9.748], [5.002, 1.686, 6.184], [2.759, 5.348, 6.611], [5.724, 2.92, 5.438], [2.97, 8.942, 11.669], [4.228, 10.0, 9.565], [1.986, 8.834, 12.998], [9.9, 4.112, 12.031], [6.005, 8.412, 13.284], [7.448, 3.324, 8.959], [8.918, 5.173, 11.302], [1.737, 1.59, 8.03], [0.455, 8.565, 12.55], [8.158, 5.497, 5.823], [0.932, 2.723, 5.71], [3.029, 6.828, 6.03], [9.274, 5.109, 9.732], [9.628, 8.202, 11.716], [9.995, 9.21, 8.714], [9.847, 8.542, 10.158], [0.722, 3.284, 11.484], [6.322, 9.556, 6.227], [4.019, 7.942, 6.645], [8.679, 4.283, 8.501], [5.359, 5.734, 9.988], [9.232, 6.638, 11.884], [1.177, 5.092, 6.51], [6.14, 9.698, 7.845], [0.122, 8.522, 5.665], [1.852, 6.276, 16.216], [4.744, 5.787, 8.507], [5.435, 4.437, 5.892], [9.903, 0.354, 8.763], [5.78, 4.589, 11.073], [5.652, 0.36, 5.567], [0.051, 3.935, 6.288], [7.353, 4.756, 11.484], [9.838, 3.474, 7.682], [5.323, 3.177, 10.246], [8.956, 8.503, 7.701], [1.696, 0.212, 10.186], [2.76, 7.465, 15.555], [6.176, 2.333, 9.103], [4.578, 7.365, 8.082], [5.369, 8.294, 5.813], [9.338, 4.465, 5.334], [6.824, 9.284, 12.176], [8.583, 6.984, 5.423], [2.973, 9.179, 6.555], [0.156, 2.301, 10.28], [1.333, 9.26, 6.512], [5.412, 1.902, 7.729], [3.761, 0.962, 11.684], [9.041, 8.372, 6.079], [4.914, 4.446, 12.396], [1.845, 1.586, 6.41], [6.417, 0.289, 12.574], [5.596, 4.886, 7.454], [3.155, 10.293, 10.743], [5.854, 9.965, 9.424], [3.397, 1.702, 6.001], [2.264, 10.22, 13.761], [3.217, 5.222, 8.194], [0.969, 8.95, 8.068], [6.674, 5.241, 5.193], [6.441, 7.767, 23.38], [9.234, 0.765, 18.187], [10.397, 6.028, 23.754], [5.148, 1.656, 14.731], [7.953, 9.488, 18.417], [9.244, 5.994, 20.101], [2.339, 9.525, 23.801], [5.144, 9.516, 23.75], [2.658, 4.269, 21.977], [10.438, 4.28, 21.79], [3.969, 9.671, 20.083], [3.995, 2.442, 20.13], [2.34, 6.019, 23.795], [7.914, 0.77, 21.989], [6.44, 0.768, 23.377], [7.586, 9.521, 23.807], [0.116, 4.274, 19.568], [10.444, 0.771, 21.793], [9.31, 4.274, 17.976], [10.39, 2.532, 23.744], [2.664, 0.77, 21.986], [4.865, 9.682, 15.567], [5.194, 7.761, 21.792], [7.916, 7.774, 21.996], [2.79, 9.65, 18.054], [1.501, 4.027, 17.986], [6.535, 2.512, 19.899], [5.187, 4.266, 21.784], [2.334, 2.524, 23.796], [1.289, 2.496, 19.974], [5.404, 0.75, 19.737], [9.305, 9.521, 20.152], [5.881, 0.713, 16.393], [10.446, 7.786, 21.801], [4.29, 6.967, 15.796], [7.91, 4.276, 21.984], [3.778, 6.018, 22.267], [7.581, 2.521, 23.795], [9.028, 6.024, 22.28], [1.19, 4.273, 23.374], [2.674, 2.507, 18.523], [5.193, 0.763, 21.789], [2.289, 8.839, 16.344], [5.143, 6.012, 23.746], [5.172, 7.905, 19.692], [1.594, 0.894, 17.99], [0.005, 7.704, 19.703], [8.099, 6.086, 17.909], [5.139, 2.519, 23.743], [6.512, 9.509, 19.921], [3.732, 7.85, 18.327], [1.196, 7.774, 23.384], [1.19, 0.773, 23.378], [4.373, 5.974, 20.072], [3.779, 9.52, 22.272], [7.586, 6.017, 23.805], [9.024, 2.525, 22.27], [6.722, 7.481, 18.504], [10.396, 9.532, 23.764], [3.774, 2.52, 22.266], [4.242, 0.821, 17.9], [6.834, 4.595, 18.502], [6.788, 0.753, 18.284], [7.942, 2.587, 18.354], [9.299, 2.576, 20.071], [6.436, 4.268, 23.372], [0.136, 0.74, 19.584], [9.032, 9.524, 22.284], [2.664, 7.772, 21.989], [5.309, 4.138, 19.668], [1.268, 6.139, 19.477], [9.316, 7.835, 18.079], [6.151, 7.93, 15.404], [7.569, 6.332, 16.079], [1.396, 2.553, 12.782], [7.252, 9.57, 16.486], [3.411, 3.024, 11.968], [2.854, 5.835, 18.045], [4.514, 10.459, 13.636], [0.092, 4.771, 15.474], [8.434, 9.076, 12.34], [7.509, 2.196, 13.507], [4.098, 4.014, 18.06], [0.51, 1.076, 14.59], [1.246, 9.308, 19.338], [2.458, 7.613, 13.95], [7.191, 2.405, 16.49], [5.646, 4.324, 15.477]]}, "structure_after_r2SCAN": {"cell_angstrom": [10.5, 10.5, 29.0], "elements": "O Si O O O O O O Si Si O O O Si O O O Si O O Si O O O Si Si O Si Si Si Si O O O O O O Si Si O Si O Si O O O O O Si Si O O O Si O O O Si O O Si O Si O O Si Si O O O O O Hf O O O Hf O O O O O O O O O Hf O Hf O O O O O O O Hf O O O O O Hf O Hf O O O Hf O Hf Hf Hf O O O Hf O Hf Hf O O O Hf Hf O Hf O Hf O O Hf O O O Hf O Hf Hf Hf O Hf O O Lu O O O Lu Lu Lu Tl O Tl O Tl O O O Tl", "tags": "1100001100011111010100011011000110001000100101011100010010010101011010002121112222112222121221221112211112122222121211112112212221221111121221111111111111111111", "positions_angstrom": [[2.028, 4.021, 11.034], [0.736, 1.184, 9.266], [7.84, 9.416, 5.661], [8.157, 5.403, 7.451], [1.144, 0.239, 5.908], [3.814, 4.537, 5.648], [6.448, 8.952, 10.52], [6.565, 0.907, 9.745], [5.002, 1.686, 6.184], [2.759, 5.348, 6.611], [5.724, 2.92, 5.438], [2.97, 8.908, 11.562], [4.222, 10.037, 9.511], [1.961, 8.722, 12.858], [9.881, 4.088, 12.044], [5.98, 8.274, 13.15], [7.448, 3.324, 8.959], [8.884, 5.128, 11.302], [1.737, 1.59, 8.03], [0.42, 8.474, 12.476], [8.158, 5.497, 5.823], [0.932, 2.723, 5.71], [3.029, 6.828, 6.03], [9.274, 5.089, 9.742], [9.574, 8.148, 11.672], [9.995, 9.21, 8.714], [9.816, 8.496, 10.127], [0.711, 3.246, 11.536], [6.322, 9.556, 6.227], [4.019, 7.942, 6.645], [8.679, 4.283, 8.501], [5.345, 5.712, 9.992], [9.141, 6.604, 11.879], [1.177, 5.092, 6.51], [6.14, 9.698, 7.845], [0.122, 8.522, 5.665], [1.774, 6.053, 15.928], [4.744, 5.787, 8.507], [5.435, 4.437, 5.892], [9.903, 0.354, 8.763], [5.748, 4.554, 11.068], [5.652, 0.36, 5.567], [0.051, 3.935, 6.288], [7.329, 4.689, 11.473], [9.838, 3.474, 7.682], [5.317, 3.15, 10.25], [8.956, 8.503, 7.701], [1.652, 0.176, 10.155], [2.684, 7.267, 15.327], [6.177, 2.329, 9.103], [4.578, 7.365, 8.082], [5.369, 8.294, 5.813], [9.338, 4.465, 5.334], [6.802, 9.22, 12.119], [8.583, 6.984, 5.423], [2.973, 9.179, 6.555], [0.182, 2.317, 10.278], [1.333, 9.26, 6.512], [5.412, 1.902, 7.729], [3.694, 0.944, 11.638], [9.041, 8.372, 6.079], [4.902, 4.437, 12.408], [1.845, 1.586, 6.41], [6.357, 0.2, 12.556], [5.596, 4.886, 7.454], [3.123, 10.283, 10.667], [5.85, 9.976, 9.406], [3.397, 1.702, 6.001], [2.18, 10.088, 13.669], [3.217, 5.222, 8.194], [0.969, 8.95, 8.068], [6.674, 5.241, 5.193], [6.291, 7.602, 23.116], [9.101, 0.598, 17.93], [10.247, 5.863, 23.489], [4.889, 1.559, 14.577], [7.819, 9.334, 18.164], [9.093, 5.834, 19.844], [2.189, 9.359, 23.536], [4.994, 9.351, 23.486], [2.508, 4.104, 21.712], [10.288, 4.115, 21.526], [3.817, 9.507, 19.821], [3.836, 2.281, 19.876], [2.19, 5.854, 23.53], [7.764, 0.605, 21.725], [6.29, 0.602, 23.112], [7.436, 9.356, 23.542], [-0.032, 4.112, 19.308], [10.294, 0.606, 21.529], [9.168, 4.114, 17.725], [10.24, 2.367, 23.48], [2.514, 0.604, 21.721], [4.744, 9.527, 15.429], [5.044, 7.596, 21.528], [7.766, 7.609, 21.732], [2.654, 9.482, 17.788], [1.35, 3.862, 17.733], [6.376, 2.353, 19.651], [5.037, 4.101, 21.52], [2.184, 2.358, 23.531], [1.136, 2.327, 19.719], [5.251, 0.587, 19.483], [9.158, 9.357, 19.892], [5.739, 0.594, 16.181], [10.296, 7.62, 21.536], [4.212, 6.787, 15.614], [7.76, 4.11, 21.719], [3.628, 5.853, 22.003], [7.431, 2.356, 23.531], [8.878, 5.859, 22.016], [1.04, 4.108, 23.109], [2.516, 2.335, 18.268], [5.043, 0.598, 21.525], [2.15, 8.62, 16.11], [4.993, 5.847, 23.481], [5.026, 7.736, 19.425], [1.447, 0.721, 17.728], [-0.137, 7.541, 19.443], [7.963, 5.922, 17.655], [4.989, 2.354, 23.478], [6.358, 9.339, 19.652], [3.572, 7.682, 18.095], [1.046, 7.609, 23.119], [1.04, 0.608, 23.114], [4.228, 5.804, 19.805], [3.629, 9.355, 22.008], [7.436, 5.852, 23.54], [8.874, 2.359, 22.006], [6.56, 7.314, 18.209], [10.246, 9.367, 23.5], [3.624, 2.355, 22.002], [4.095, 0.668, 17.664], [6.692, 4.434, 18.261], [6.654, 0.605, 18.054], [7.795, 2.442, 18.114], [9.144, 2.412, 19.807], [6.286, 4.103, 23.108], [-0.004, 0.562, 19.314], [8.882, 9.359, 22.02], [2.514, 7.607, 21.724], [5.157, 3.969, 19.406], [1.113, 5.973, 19.214], [9.169, 7.668, 17.826], [6.08, 7.789, 15.243], [7.464, 6.14, 15.821], [1.296, 2.463, 12.85], [7.162, 9.454, 16.241], [3.388, 2.963, 12.176], [2.719, 5.651, 17.794], [4.403, 10.318, 13.495], [-0.006, 4.508, 15.235], [8.416, 9.068, 12.3], [7.454, 2.166, 13.424], [3.957, 3.826, 17.794], [0.242, 0.744, 14.362], [1.098, 9.138, 19.065], [2.47, 7.455, 13.719], [7.091, 2.233, 16.231], [5.47, 4.252, 15.278]]}, "run_times": ["melt and quench of 2 cells with the learned potential PET-MAD, 64 runs (160 atoms): 1,968 to 5,215 s each on 4 vCPUs (AMD EPYC, Intel Xeon).", "r²SCAN relaxation, 125 runs (160 atoms): 128 to 1,288 s each on 16 vCPUs (AMD EPYC, Intel Xeon).", "HSE06 single point, 4 runs (160 atoms): 514 to 918 s each on 16 vCPUs (AMD EPYC, Intel Xeon)."]}